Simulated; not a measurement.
{"formula": "Ni3Ge", "space_group": "I4/mmm", "property": "Bader charges", "method": {"name": "r²SCAN, with Bader's analysis of the density", "program": "our DFT code", "known_error": "In our tests on over 100 crystals, our DFT code's and VASP's mean charges of an element differed by 0.01 e in the median, and by about 0.3 e at most, in perchlorates, where our DFT code's match a calculation with all the electrons."}, "notes": ["A Bader charge is not an oxidation state: in a salt it's usually smaller, and in an alloy it also counts how the atoms share the space.", "Our own script averages the atoms' charges, and gives any maximum of the density on a bond between two like atoms of a non-metal or metalloid to those atoms.", "Electrons between the atoms, as in an electride, count as an atom's unless the density has a maximum there."], "values": {"mean_charges_e": {"Ni": -0.05, "Ge": 0.16}, "mean_basin_volumes_Å3": {"Ni": 10.5, "Ge": 12.5}}, "structure": {"cell": {"a": 3.609, "c": 6.781}, "sites": [["Ni", "2a", 0, 0, 0], ["Ni", "4d", 0, 0.5, 0.25], ["Ge", "2b", 0, 0, 0.5]], "relaxed_in": "r²SCAN", "starting_structure": "a calculated one from the Open Quantum Materials Database"}, "ground_state": {"method": "r²SCAN", "program": "our DFT code", "energy_above_hull_meV_per_atom": 44, "magnetic_order": "none"}, "notes_on_the_results": {"notes": ["The remaining notes are on the crystal's structure and ground state.", "The crystal lies 44 meV per atom above another structure of this formula, one from the Materials Project in space group Pm-3m."]}, "run_times": {"this_property": ["Our DFT code, r²SCAN single point with Bader charges (4 atoms, 4,800 k-points): 23 s on 4 vCPUs (AMD EPYC)."]}}